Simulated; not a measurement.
{"formula": "BaPd(PO4)2", "space_group": "C2/m", "property": "Seebeck coefficient against doping and temperature", "of": {"carriers": "holes"}, "method": {"name": "Boltzmann equation at a constant relaxation time, on r²SCAN's bands with spin–orbit coupling", "program": "The DFT code and BoltzTraP2 26.3.1", "known_error": "In our only tests with gaps over 1 eV in r²SCAN, on three oxides and TiCoSb, whose gaps reach 2.2 eV, it fell short of all 14 measured coefficients, typically by a third."}, "notes": ["BoltzTraP2 interpolated the bands from 232 k-points that symmetry leaves distinct, and misses further points near the edges by about 1 meV.", "Each mass is that of one parabolic band with as many holes and the same conductivity or Seebeck coefficient. Those are of the holes alone, and count the undoped crystal's own among them.", "While one sign of carrier conducts, the coefficient depends on how the relaxation time changes with energy, and not on its length. The second set of values has scattering in proportion to the density of states, which in doped crystals missed measurements by more, nearly always falling short, and sometimes had the wrong sign.", "The highest power factor is sought among the dopings of 10¹⁷ to 10²¹ per cm³ that give the coefficient the carriers' own sign, and leave the Fermi level within 0.5 eV of the gap.", "Doping only moves the Fermi level in the static crystal's bands, which is crude at 10²¹ per cm³. Phonon drag and polarons are left out, and whether the crystal can be so doped or so heated isn't calculated.", "The remaining notes are on the crystal's structure and ground state.", "In our tests on compounds of Rh, Ir, Pd, Pt or Au with oxygen or a halogen, the gap in r²SCAN was typically 30 to 50% narrower than HSE06's, which may itself be too wide."], "caution": "Some of these results are doubtful; see the notes after them.", "structure": {"cell": {"a": 7.972, "b": 5.216, "c": 7.779, "beta": 95.59}, "sites": [["Ba", "2a", 0, 0, 0], ["Pd", "2c", 0, 0, 0.5], ["P", "4i", 0.3747, 0, 0.6963], ["O", "4i", 0.2471, 0, 0.5371], ["O", "4i", 0.3152, 0, 0.8753], ["O", "8j", 0.0098, 0.2577, 0.3118]], "relaxed_in": "r²SCAN", "starting_structure": "a calculated one from the Open Quantum Materials Database"}, "values": {"net_doping_per_cm3": [1e+18, 1e+19, 1e+20, 1e+21], "seebeck_coefficient_microvolt_per_K": {"300 K": [696, 498, 300, 105], "600 K": [749, 551, 352, 151], "900 K": [600, 574, 378, 176]}, "seebeck_coefficient_with_scattering_by_density_of_states_microvolt_per_K": {"300 K": [703, 504, 307, 113], "600 K": [753, 555, 356, 150], "900 K": [636, 569, 371, 164]}, "seebeck_coefficient_by_axis_microvolt_per_K": {"best conducting": {"300 K": [691, 493, 294, 101], "600 K": [744, 546, 347, 146], "900 K": [535, 568, 372, 170]}, "second": {"300 K": [708, 509, 310, 111], "600 K": [757, 558, 359, 156], "900 K": [736, 581, 382, 179]}, "third": {"300 K": [648, 450, 252, 70], "600 K": [886, 691, 500, 379], "900 K": [290, 797, 612, 408]}}, "conductivity_over_relaxation_time_1e18_per_ohm_m_s": {"300 K": [0.0069, 0.069, 0.69, 7.3], "600 K": [0.0072, 0.072, 0.73, 7.4], "900 K": [0.0084, 0.071, 0.71, 7.0]}, "conductivity_over_relaxation_time_by_axis_1e18_per_ohm_m_s": {"best conducting": {"300 K": [0.014, 0.14, 1.4, 14], "600 K": [0.014, 0.14, 1.4, 14], "900 K": [0.016, 0.13, 1.3, 13]}, "second": {"300 K": [0.0068, 0.068, 0.69, 7.8], "600 K": [0.0077, 0.077, 0.77, 8.2], "900 K": [0.0085, 0.078, 0.78, 7.8]}, "third": {"300 K": [6.3e-05, 0.00063, 0.0061, 0.041], "600 K": [7e-05, 0.0007, 0.007, 0.086], "900 K": [0.00031, 0.0018, 0.019, 0.25]}}, "undoped_seebeck_coefficient_microvolt_per_K": {"600 K": -312, "900 K": -178}, "undoped_seebeck_coefficient_with_scattering_by_density_of_states_microvolt_per_K": {"600 K": -163, "900 K": -41}, "undoped_seebeck_coefficient_by_axis_microvolt_per_K": {"best conducting": {"600 K": -472, "900 K": -321}, "second": {"600 K": 395, "900 K": 437}, "third": {"600 K": -756, "900 K": -454}}, "undoped_conductivity_over_relaxation_time_1e18_per_ohm_m_s": {"600 K": 5.1e-05, "900 K": 0.005}, "undoped_conductivity_over_relaxation_time_by_axis_1e18_per_ohm_m_s": {"best conducting": {"600 K": 0.00012, "900 K": 0.012}, "second": {"600 K": 3e-05, "900 K": 0.0029}, "third": {"600 K": 5.6e-06, "900 K": 0.00044}}, "undoped_carriers_of_each_sign_per_cm3": {"600 K": 2600000000000000.0, "900 K": 2.9e+17}, "fermi_level_below_the_valence_band_top_eV": {"300 K": [-0.16, -0.1, -0.03, 0.06], "600 K": [-0.35, -0.23, -0.11, 0.05], "900 K": [-0.55, -0.37, -0.19, 0.02]}, "conductivity_mass_in_electron_masses": {"300 K": [4.1, 4.1, 4.1, 3.9], "600 K": [3.9, 3.9, 3.9, 3.8], "900 K": [4.0, 4.0, 4.0, 4.0]}, "seebeck_mass_in_electron_masses": {"300 K": [4.8, 4.8, 4.7, 3.8], "600 K": [3.6, 3.6, 3.6, 3.1], "900 K": [3.0, 3.0, 2.9, 2.6]}, "highest_power_factor_over_relaxation_time_1e10_W_per_m_K2_s": {"300 K": 9.2, "600 K": 17, "900 K": 22}, "doping_at_that_power_factor_per_cm3": {"300 K": 5e+20, "600 K": 8e+20, "900 K": 9e+20}, "seebeck_coefficient_at_that_power_factor_microvolt_per_K": {"300 K": 164, "600 K": 174, "900 K": 183}, "gap_of_these_bands_eV": 1.3}, "ground_state": {"method": "r²SCAN", "program": "dft", "energy_above_hull_meV_per_atom": 2, "magnetic_order": "none"}, "notes_on_the_results": {"notes": ["The undoped crystal's own electrons and holes change the coefficient by 10 μV/K or more up to 10¹⁸ per cm³ at 900 K, and the second set's often at heavier doping and lower temperature too. Those values hang on the gap, and on giving electrons and holes the same relaxation time. r²SCAN usually makes a gap too narrow. HSE06 gives these bands a gap of 2.62 eV.", "The bands have a gap of 1.30 eV, against a gap of 1.29 eV without spin–orbit coupling.", "Within 0.3 eV of their top, the valence bands have maxima at the zone-boundary point k = (1, 0, 0) (one valley). Here k is in the reciprocal axes of the conventional cell. Valleys with a barrier of under 15 meV between them count as one.", "The undoped values hang on the gap, and the coefficient above all on the assumption that electrons and holes have the same relaxation time. At 600 K they hold only for a perfect crystal, since a real one's defects can outnumber so few carriers. At 600 K the coefficient can be tens of μV/K off, since the sums count no state over 18 kT from the Fermi level. At 300 K the gap is too wide for the sums to give them.", "The values without an axis are for grains of all orientations side by side. In so low a symmetry the axes are the conductivity's principal ones, which are found anew at each doping and temperature. It can conduct under 5% as well along the third as it does at best, so the coefficient there is of little use, and a few carriers of the other sign can set it."]}, "run_times": {"this_property": ["r²SCAN+SOC single point with band energies, 2 runs (12 atoms, 64 k-points): 14 s (bands at 78 k-points) and 26 s (bands at 194 k-points) on 16 vCPUs (AMD EPYC).", "BoltzTraP2, band interpolation and Boltzmann transport (12 atoms, 7 bands, 232 irreducible k-points): 4 s on 4 vCPUs (AMD EPYC).", "BoltzTraP2, band interpolation and search for valleys (12 atoms, 7 bands, 232 irreducible k-points): 2 s on 4 vCPUs (AMD EPYC).", "Together these used 11 vCPU-minutes."]}}